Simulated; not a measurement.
{"formula": "AuTi5N4", "space_group": "R-3m", "property": "relaxed structure and formation energy", "method": {"name": "r²SCAN", "program": "dft", "known_error": "On compounds other than oxides and halides in our tests, it missed measured formation enthalpies by 0.06 eV per atom and volumes by 1.6% on average. Its competing phases and elements may have used any of our builds. Put on one zero, their energies agreed within 0.13 meV per atom in nine of ten, but about one magnetic run in fifty ended in another state."}, "notes": ["A learned potential took the relaxation's first steps, and DFT finished it. No distortion of lower symmetry was looked for, except any that an order of spins or orbitals brings, so the crystal may be unstable against one.", "The values with spin–orbit coupling rest on a further run, with no atom moved. All the others leave it out.", "The hull is built from a list of measured and predicted phases of these elements, in the same method. Most of those were relaxed by a learned potential and then loosely by DFT, which in a few left the potential's cell as it was.", "In our tests the cohesive energies of 22 transition metals missed by 0.4 eV per atom on average, and a compound carries its elements' errors in proportion.", "The states at the Fermi level are averaged over about 0.1 eV.", "A label such as Ti1 counts that element's sites, in the structure's order.", "The formation energy is relative to fcc Au, ω-Ti (lower in r²SCAN than its usual form) and N₂ molecules.", "Our list of phases has no other structure of this formula, so none was compared."], "structure": {"cell": {"a": 3.008, "c": 42.216}, "sites": [["Au", "3a", 0, 0, 0], ["Ti", "3b", 0, 0, 0.5], ["Ti", "6c", 0, 0, 0.1086], ["Ti", "6c", 0, 0, 0.28], ["N", "6c", 0, 0, 0.1953], ["N", "6c", 0, 0, 0.4128]], "relaxed_in": "r²SCAN", "before_relaxation": {"source": "a calculated one, made by putting other elements into a structure from the Materials Project or the Crystallography Open Database and relaxing it with the learned potential PET-OMat", "space_group": "R-3m", "cell": {"a": 3.019, "c": 42.464}, "sites": [["Au", "3a", 0, 0, 0], ["Ti", "3b", 0, 0, 0.5], ["Ti", "6c", 0, 0, 0.1087], ["Ti", "6c", 0, 0, 0.2797], ["N", "6c", 0, 0, 0.1953], ["N", "6c", 0, 0, 0.413]]}}, "values": {"formation_energy_eV_per_atom": -1.646, "energy_above_hull_meV_per_atom": 30, "cohesive_energy_eV_per_atom": 6.25, "band_gap_eV": 0.0, "states_at_fermi_level_per_eV_per_atom": 0.61, "unenhanced_sommerfeld_coefficient_mJ_per_K2_per_mol_of_atoms": 1.45, "density_g_per_cm3": 7.41, "volume_Å3_per_atom": 11.03, "magnetic_order": "none", "formation_energy_with_spin_orbit_eV_per_atom": -1.652, "band_gap_with_spin_orbit_eV": 0.0, "states_at_fermi_level_with_spin_orbit_per_eV_per_atom": 0.62, "dimensions_of_bonding": 3, "is_polar": false, "nearest_neighbours_Å": {"Ti–N": 2.06, "Au–Ti": 2.84}, "neighbours": {"Au": "6 Ti at 2.84 Å and 6 Au at 3.01 Å [cuboctahedron]", "Ti1": "6 N at 2.12 Å and 12 Ti (6 at 3.00 and 6 at 3.01 Å) [TiN₆ octahedron]", "Ti2": "6 N (3 at 2.13 and 3 at 2.14 Å) and 12 Ti (3 at 2.91, 3 at 3.00 and 6 at 3.01 Å) [TiN₆ octahedron]", "Ti3": "3 N at 2.06 Å, 3 Au at 2.84 Å and 9 Ti (3 at 2.91 and 6 at 3.01 Å)", "N1": "6 Ti (3 at 2.12 and 3 at 2.14 Å)", "N2": "6 Ti (3 at 2.06 and 3 at 2.13 Å)"}, "lowest_mixture_of_other_formulas": [{"formula": "Ti6N5", "space_group": "C2/m", "share_of_atoms": 0.55, "formation_energy_eV_per_atom": -1.854, "structure_is_from": "Alexandria"}, {"formula": "TiN", "space_group": "Fm-3m", "share_of_atoms": 0.3, "formation_energy_eV_per_atom": -1.943, "structure_is_from": "the Materials Project"}, {"formula": "TiAu2", "space_group": "Cmcm", "share_of_atoms": 0.15, "formation_energy_eV_per_atom": -0.489, "structure_is_from": "our own calculations"}], "energy_above_that_mixture_meV_per_atom": 30}, "notes_on_the_results": {"notes": ["Through their 6 N, Ti1 and Ti2 each share edges with 12 Ti, and corners with 6 Ti (Ti–N–Ti 177 to 179°). Through its 3 N, Ti3 shares edges with 3 Ti, and corners with 9 Ti (Ti–N–Ti 94 to 177°). That count leaves out Au.", "No lower state came from starting with parallel or opposed spins. The relaxation ended with a net 0.05 μB in its cell of 10 atoms, which counts as only a trace, so the final run had no spin."]}, "run_times": {"relaxation_and_ground_state": ["r²SCAN single point, 14 runs: from 4 s (10 atoms, 361 k-points, light settings) to 46 s (20 atoms, 200 k-points, spin-polarised, light settings) on 4 vCPUs, summing to 4.6 min.", "r²SCAN single point (20 atoms, 169 k-points, spin-polarised, light settings): 10 s on 16 vCPUs (AMD EPYC).", "r²SCAN relaxation (10 atoms, 338 k-points, spin-polarised, 5 steps): 4 s on one H100 GPU.", "r²SCAN relaxation, 2 runs (10 atoms, 5 steps): 41 s (1,024 k-points) and 48 s (338 k-points, spin-polarised) on 4 vCPUs (Intel Xeon).", "r²SCAN single point with band energies (10 atoms, 484 k-points, bands at 196 k-points): 15 s on 4 vCPUs (Intel Xeon 6975P-C).", "r²SCAN single point with density of states (10 atoms, 196 k-points, 1,568-point k-mesh for the density of states): 11 s on 4 vCPUs (Intel Xeon Platinum 8488C).", "r²SCAN+SOC single point with density of states (10 atoms, 196 k-points, 1,568-point k-mesh for the density of states): 3 s on one H100 GPU.", "Together these used 29 vCPU-minutes and 7 s of an H100."]}}